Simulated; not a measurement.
{"formula": "Na2CoCl2F2", "space_group": "C2/m", "property": "effective masses", "method": {"name": "r²SCAN+U without spin–orbit coupling or phonons, as the bare bands' conductivity masses, averaged over each edge's carriers at 300 K", "program": "The DFT code and BoltzTraP2 26.3.1"}, "notes": ["A carrier's mass is the harmonic mean over directions.", "The distance to the next band is the least at one k-point, among the states within 0.1 eV of the edge.", "A density-of-states mass is that of one band with both spins which would hold as many carriers.", "The moments are held in their order, which a real crystal may have lost at 300 K. Another order, even of nearly the same energy, can halve or double a heavy mass.", "Values are capped at 50 mₑ. A heavier mass is only rough, and the interpolation's noise can make it far too light.", "These masses can depend strongly on the U, and with the same U two codes differed by a quarter in one of our tests. Real carriers in such a crystal may hop as small polarons, which are left out.", "Coordinates of k are in the reciprocal axes of the conventional cell.", "The remaining notes are on the crystal's structure and ground state.", "In our tests on five chlorides and bromides, the gap in r²SCAN with a U was up to 1.5 eV too narrow. We have tested no fluoride, whose gap may be several eV too narrow.", "r²SCAN+U can choose the wrong magnetic order, or give one to a crystal that really has none."], "caution": "Some of these results are doubtful; see the notes after them.", "values": {"electron_mass_mₑ": 25, "electron_masses_by_direction_mₑ": {"along b": 8.6, "at 17° from [10−1]": "over 50", "at 20° from [101]": "over 50"}, "electron_density_of_states_mass_mₑ": 16, "effective_density_of_conduction_states_at_300_K_per_cm3": 1.7e+21, "conduction_bottom_at": "zone-boundary point k = (0.5, 0.5, 0)", "distance_to_the_next_conduction_band_of_its_spin_eV": 0.63, "distance_to_the_conduction_bottom_of_the_other_spin_eV": 1.4, "hole_mass_mₑ": 11, "hole_masses_by_direction_mₑ": {"along b": 5.9, "at 17° from [10−1]": 13, "at 20° from [101]": 33}, "hole_density_of_states_mass_mₑ": 9.1, "effective_density_of_valence_states_at_300_K_per_cm3": 6.9e+20, "valence_top_at": "zone-boundary point k = (0.5, 0.5, 0)", "distance_to_the_next_valence_band_of_its_spin_eV": 0.16, "distance_to_the_valence_top_of_the_other_spin_eV": 0.21}, "structure": {"cell": {"a": 11.842, "b": 3.647, "c": 6.403, "beta": 119.66}, "sites": [["Na", "4i", 0.2108, 0, 0.6756], ["Co", "2a", 0, 0, 0], ["Cl", "4i", 0.4232, 0, 0.1682], ["F", "4i", 0.1707, 0, 0.2938]], "relaxed_in": "r²SCAN+U (U = 2.3 eV on Co)", "starting_structure": "a calculated one from the Alexandria database"}, "ground_state": {"method": "r²SCAN+U", "program": "dft", "energy_above_hull_meV_per_atom": 21, "magnetic_order": "ferromagnetic", "kind_of_order_is_decided_in_this_method": false}, "notes_on_the_results": {"notes": ["Electrons, whose edge lies at the zone-boundary point k = (0.5, 0.5, 0): 8.64 mₑ along b, 320 at 17° from [10−1] and 830 at 20° from [101], with a harmonic mean of 25.0. Their density-of-states mass, that of one band with both spins which would hold as many carriers as all their valleys do, is 16.3 mₑ. At the edge's own wavevector, the next band of its spin lies 0.81 eV higher. Among the states within 0.1 eV of the edge, that vertical distance falls to about 0.63 eV. The other spin's edge lies about 1.40 eV higher.", "The remaining notes are on the crystal's structure and ground state.", "The magnetic order is undecided, since the lowest states are too close to rank with confidence."], "on_the_method": {"known_error": "We have no test on magnets or on bands as narrow as its electrons' and holes', whose masses depend strongly on the functional and the U, and whose real carriers often hop as small polarons."}}, "run_times": {"this_property": ["r²SCAN+U single point with band energies, 4 runs (7 atoms, 300 k-points, spin-polarised): from 7 s (bands at 137 k-points) to 24 s (bands at 289 k-points) on 16 vCPUs, summing to 45 s.", "r²SCAN+U single point with band energies (7 atoms, 300 k-points, bands at 2 k-points, spin-polarised): 21 s on 4 vCPUs (Intel Xeon).", "BoltzTraP2, band interpolation and Boltzmann transport (7 atoms, 5 bands, 398 irreducible k-points): 6 s on 4 vCPUs (Intel Xeon).", "Together these used 14 vCPU-minutes."]}}